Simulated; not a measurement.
{"formula": "La3Fe2Si2N3", "space_group": "I4/mmm", "property": "magnetic moments under pressure", "method": {"name": "r²SCAN, from cells of slightly less and more volume with the shape and atoms relaxed, at 0 K", "program": "dft", "known_error": "In our tests of r²SCAN on three strongly magnetic metals, the net moment's fall with pressure was within 12% of the measured one in two of them, but three times too small in YFe₂, and in 29 crystals whose d ln m/d ln V was 1 or more, another meta-GGA found no magnetic order in half, and typically differed by a factor of two in the rest."}, "notes": ["The remaining notes are on the crystal's structure and ground state.", "r²SCAN can give a metal moments that are too large, or that the real one lacks, and can choose the wrong order."], "caution": "The crystal's structure or ground state is in some doubt; see the notes after the results.", "structure": {"cell": {"a": 3.786, "c": 22.622}, "sites": [["La", "2a", 0, 0, 0], ["La", "4e", 0, 0, 0.383], ["Fe", "4d", 0, 0.5, 0.25], ["Si", "4e", 0, 0, 0.1885], ["N", "2b", 0, 0, 0.5], ["N", "4e", 0, 0, 0.1104]], "relaxed_in": "r²SCAN", "starting_structure": "a calculated one from the Open Quantum Materials Database"}, "values": {"log_moment_slope_with_log_volume": 1.66, "hydrostatic_bulk_modulus_GPa": 134}, "ground_state": {"method": "r²SCAN", "program": "dft", "energy_above_hull_meV_per_atom": 0, "magnetic_order": "ferromagnetic", "kind_of_order_is_decided_in_this_method": false}, "notes_on_the_results": {"notes": ["With 2% less and more volume (steps of 0.02 in ln V), and the shape and atoms relaxed, in the same magnetic order, the pressure changes by +2.82 and −2.53 GPa, which is a bulk modulus of 134 GPa. Each 1% of volume changes a by 0.38% and c by 0.25%.", "The integral of the spin density's size, which is 0.51 μB per atom, changes by −3.05% when squeezed and by +3.58% when stretched, so d ln m/d ln V is 1.66. The net moment changes by −0.039 and +0.068 μB per formula unit.", "The remaining notes are on the crystal's structure and ground state.", "The magnetic order is undecided, since the lowest states are too close to rank with confidence."]}, "run_times": {"this_property": ["r²SCAN relaxation in a fixed cell, 5 runs (10 atoms, 675 k-points, spin-polarised): from 19 s (2 steps) to 31 s (4 steps) on 16 vCPUs (AMD EPYC), summing to 1.9 min."]}}